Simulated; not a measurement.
{"formula": "Ag2MgSiS4", "space_group": "I-4", "property": "surface energy and band edges", "of": {"face": "(1 1 0)", "termination": "half a plane of AgMg, with S at 0.27 Å beneath it as cut"}, "method": {"name": "r²SCAN on a slab, with HSE06 for the band edges that are marked so", "program": "dft", "known_error": "In our tests on ten faces, ionisation energies were on average 0.4 eV off in HSE06 and 0.8 in r²SCAN, and up to 1.1 and 1.7 too low (MgO), and seven faces' affinities 0.3 and 0.4 eV off on average, and up to 0.9 and 1.2; the surface energy is untested."}, "notes": ["The band edges are the crystal's own, and leave out the face's states in the gap.", "The cut leaves half of one plane on each side, and a face that ends in a whole plane can have very different values.", "The cut breaks 9.3 Ag–S (2.54 to 2.60 Å) and 4.7 Mg–S (2.44 Å) bonds per nm², for the two new faces together.", "The slab is bare and stoichiometric. A learned potential (PET-OMat) chose its cut and starting positions, from which r²SCAN relaxed it, with its middle held. A reconstruction may have been missed.", "The remaining notes are on the crystal's structure and ground state.", "r²SCAN puts Cu's and Ag's filled d levels too high, so such a compound's gap is typically 0.6 to 1.1 eV too narrow, and can close."], "caution": "Some of these results are doubtful; see the notes after them.", "structure": {"cell": {"a": 5.714, "c": 10.617}, "sites": [["Ag", "2a", 0, 0, 0], ["Ag", "2c", 0, 0.5, 0.25], ["Mg", "2b", 0, 0, 0.5], ["Si", "2d", 0, 0.5, 0.75], ["S", "8g", 0.2088, 0.276, 0.6348]], "relaxed_in": "r²SCAN", "starting_structure": "a calculated one from the Alexandria database", "slab": {"atoms": 80, "thickness_A": 20.2, "surface_cell": {"a": 8.08, "b": 10.62, "gamma": 90.0}}}, "values": {"surface_energy_J_per_m2": 0.62, "ionisation_energy_eV": 6.4, "electron_affinity_eV": 4.14, "ionisation_energy_hse06_eV": 6.9, "electron_affinity_hse06_eV": 3.97, "gap_at_face_eV": 2.1, "filled_surface_states_above_valence_top_eV": 0.16, "tensile_surface_stress_averaged_over_directions_N_per_m": 0.4, "outer_atoms_move_out_from_slab_middle_A": {"Mg": -1.39, "Ag": -0.85}}, "ground_state": {"method": "r²SCAN", "program": "dft", "energy_above_hull_meV_per_atom": 6, "magnetic_order": "none"}, "notes_on_the_results": {"notes": ["Relaxing moves Mg atoms by up to 1.7 Å, so the values are of a face that has rearranged, and may no longer end as it was cut.", "Another cut of this face, which the learned potential puts about as low or lower, wasn't calculated to the end or failed a check."]}, "run_times": {"this_property": ["The learned potential PET-OMat, first guess at the structure, which DFT may not use (8 atoms): 11 s on 4 vCPUs (AMD EPYC).", "The learned potential PET-OMat, screening and relaxations of candidate slabs, 5 runs (at most 128 atoms): from 60 s (1 face) to 5.8 min (14 faces) on 16 vCPUs, summing to 13 min.", "r²SCAN single point, 24 runs: from 16 s (48 atoms, 4 k-points, cell with vacuum) to 8.3 min (128 atoms, 30 k-points, cell with vacuum) on 16 vCPUs (AMD EPYC), summing to 30 min.", "r²SCAN single point, 9 runs: from 6 s (8 atoms, 60 k-points) to 19 s (32 atoms, 4 k-points, cell with vacuum) on 4 vCPUs, summing to 1.9 min.", "r²SCAN relaxation in a fixed cell, 4 runs (cell with vacuum): from 24 s (32 atoms, 6 k-points, 6 steps) to 87 s (80 atoms, 4 k-points, 8 steps) on 16 vCPUs (AMD EPYC), summing to 3.6 min.", "r²SCAN single point with band energies, 2 runs (cell with vacuum): 45 s (48 atoms, 9 k-points, bands at 20 k-points) and 2.5 min (80 atoms, 6 k-points, bands at 14 k-points) on 16 vCPUs (AMD EPYC).", "r²SCAN single point with band energies (8 atoms, 4×4×4 k-mesh, bands at 1 k-point): 8 s on 4 vCPUs (Intel Xeon).", "HSE06 single point with band energies (8 atoms, 4×4×4 k-mesh, bands at 1 k-point): 19 s on 16 vCPUs (AMD EPYC).", "HSE06 single point, 2 runs (4 k-points, cell with vacuum): 6.4 min (32 atoms) and 25 min (48 atoms) on 16 vCPUs.", "Together these used 22 vCPU-hours.", "These runs were for 8 cuts of its faces together."]}}